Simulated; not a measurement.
{"formula": "LiTl2VBr6", "space_group": "P-1", "property": "effective masses", "method": {"name": "r²SCAN+U+rVV10 without spin–orbit coupling or phonons, as the bare bands' conductivity masses, averaged over each edge's carriers at 300 K", "program": "The DFT code and BoltzTraP2 26.3.1"}, "notes": ["A carrier's mass is the harmonic mean over directions.", "The distance to the next band is the least at one k-point, among the states within 0.1 eV of the edge.", "Spin–orbit coupling on its heavy atoms can change the masses markedly.", "The moments are held in their order, which a real crystal may have lost at 300 K. Another order, even of nearly the same energy, can halve or double a heavy mass.", "Values are capped at 50 mₑ. A heavier mass is only rough, and the interpolation's noise can make it far too light.", "These masses can depend strongly on the U, and with the same U two codes differed by a quarter in one of our tests. Real carriers in such a crystal may hop as small polarons, which are left out.", "The remaining notes are on the crystal's structure and ground state.", "In our tests on five chlorides and bromides, the gap in r²SCAN with a U was up to 1.5 eV too narrow.", "r²SCAN+U+rVV10 can choose the wrong magnetic order, or give one to a crystal that really has none.", "With a U, an order of the d orbitals can distort a crystal far more than it really does."], "caution": "Some of these results are doubtful; see the notes after them.", "structure": {"cell": {"a": 6.413, "b": 7.127, "c": 7.165, "alpha": 60.97, "beta": 82.07, "gamma": 81.57}, "sites": [["Li", "1a", 0, 0, 0], ["Tl", "2i", 0.2746, 0.6754, 0.6585], ["V", "1d", 0.5, 0, 0], ["Br", "2i", 0.2064, 0.1666, 0.1665], ["Br", "2i", 0.2924, 0.1611, 0.667], ["Br", "2i", 0.3003, 0.6671, 0.1539]], "relaxed_in": "r²SCAN+U+rVV10 (U = 1 eV on V)", "starting_structure": "a calculated one, made by putting other elements into a structure from the Materials Project or the Crystallography Open Database and relaxing it with the learned potential PET-OMat"}, "values": {"electron_mass_mₑ": 9.2, "electron_masses_by_direction_mₑ": {"at 3° from b": 3.8, "at 20° from [10−1]": 22, "at 16° from [1−11]": "over 50"}, "electron_density_of_states_mass_mₑ": 6.7, "effective_density_of_conduction_states_at_300_K_per_cm3": 4.3e+20, "distance_to_the_next_conduction_band_of_its_spin_eV": 1.15, "hole_mass_mₑ": 4.4, "hole_masses_by_direction_mₑ": {"at 7° from b": 1.8, "at 13° from a": 12, "at 14° from the normal to the ab plane": 22}, "hole_density_of_states_mass_mₑ": 6.3, "effective_density_of_valence_states_at_300_K_per_cm3": 3.9e+20, "distance_to_the_next_valence_band_of_its_spin_eV": 0.02}, "ground_state": {"method": "r²SCAN+U+rVV10", "program": "dft", "energy_above_hull_meV_per_atom": 0, "magnetic_order": "antiferromagnetic"}, "notes_on_the_results": {"notes": ["Electrons: 3.77 mₑ at 3° from b, 22.3 at 20° from [10−1] and 66 at 16° from [1−11], with a harmonic mean of 9.24. Their density-of-states mass, with all bands and valleys, is 6.66 mₑ. At the edge's own wavevector, the next band of its spin lies 1.22 eV higher. Among the states within 0.1 eV of the edge, that vertical distance falls to about 1.15 eV.", "The gap of these bands, 1.41 eV, is well under HSE06's, 2.60, but HSE06 can overstate the gaps of such compounds, so either may be the nearer.", "The magnetic cell is twice as large as the crystal's primitive cell. That folds the bands, so the next band can be the same one, brought from another wavevector.", "The remaining notes are on the crystal's structure and ground state.", "The crystal's relaxation began in space group P-3m1 with 10 atoms in the primitive cell, and didn't keep that symmetry."], "on_the_method": {"known_error": "We have no test on magnets or on bands as narrow as its electrons' and holes', whose masses depend strongly on the functional and the U, and whose real carriers often hop as small polarons."}}, "run_times": {"this_property": ["r²SCAN+U+rVV10 single point with band energies, 6 runs (20 atoms, 75 k-points, spin-polarised): from 24 s (bands at 1 k-point) to 2.1 min (bands at 320 k-points) on 16 vCPUs, summing to 7.3 min.", "BoltzTraP2, band interpolation and Boltzmann transport (20 atoms, 12 bands, 333 irreducible k-points): 10 s on 4 vCPUs (Intel Xeon).", "Together these used 2.0 vCPU-hours."]}}